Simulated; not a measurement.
{"formula": "Na4Zr2Si3O12", "space_group": "R-3c", "property": "refractive index and optical absorption", "method": {"name": "r²SCAN by independent particles, moved to HSE06's gap, without excitons, local fields, phonons or spin–orbit coupling", "program": "dft", "known_error": "In our tests on 54 crystals with direct gaps over 1.2 eV, it missed the refractive index measured below the gap by 3% on average, while Abbe numbers were about a quarter too high, and absorption near the edge was often only half the measured."}, "notes": ["The onsets share the error of HSE06's gap. In our tests on 19 crystals other than halides to which it gave over 6 eV, HSE06 missed the measured gap, mostly an edge of absorption, by 0.65 eV on average, and was usually too narrow.", "The remaining notes are on the crystal's structure and ground state.", "A measured crystal that otherwise matches it is reported with a distortion to a lower symmetry, which the calculated one lacks.", "The gap in r²SCAN is typically 20 to 30% too narrow, by our tests."], "structure": {"cell": {"a": 9.225, "c": 21.987}, "sites": [["Na", "6b", 0, 0, 0], ["Na", "18e", 0.3675, 0, 0.25], ["Zr", "12c", 0, 0, 0.146], ["Si", "18e", 0.7022, 0, 0.25], ["O", "36f", 0.012, 0.2003, 0.6902], ["O", "36f", 0.0176, 0.1844, 0.417]], "relaxed_in": "r²SCAN", "starting_structure": "a measured one from the Crystallography Open Database"}, "values": {"refractive_index_at_long_wavelengths": 1.68, "electronic_permittivity": 2.82, "refractive_index_at_589_nm": 1.7, "refractive_index_at_589_nm_by_polarisation": {"across c": 1.71, "along c": 1.68}, "birefringence_at_long_wavelengths": 0.022, "birefringence_at_589_nm": 0.024, "abbe_number": 49, "onset_of_direct_absorption_at_1_per_μm_eV": 6.6, "onset_above_band_gap_eV": 0.49, "onset_of_direct_absorption_at_10_per_μm_eV": 6.86, "direct_absorption_at_589_nm_per_μm": 0, "efficiency_of_an_ideal_solar_cell_0.5_μm_thick_by_direct_absorption_percent": 0.0}, "measured": ["Measured: refractive index 1.715 (at 589 nm, middle principal value).", "Measured: refractive index 1.715 (hexagonal, at 589 nm, in the basal plane).", "Measured: refractive index 1.692 (hexagonal, at 589 nm, along c)."], "ground_state": {"method": "r²SCAN", "program": "dft", "energy_above_hull_meV_per_atom": 2, "magnetic_order": "none"}, "notes_on_the_results": {"notes": ["Every transition is moved up by 1.04 eV, which makes the least direct gap 6.10 eV, as in HSE06. That is also its band gap.", "The transition across r²SCAN's least direct gap, at Γ, is forbidden or nearly so: its Kane energy 2|p|²/m is under 0.01 eV. The first transition at that point whose mean Kane energy is 1 eV or more lies 0.82 eV higher.", "Direct absorption that is under 1 per μm, but can still matter in a thick piece, begins at the least direct gap of 6.10 eV.", "Up to 13 eV, the mean ε₂, smoothed by 0.1 eV, has peaks of 3.8 at 7.4 eV, 2.7 at 10.7 eV and 2.8 at 12.2 eV.", "The remaining notes are on the crystal's structure and ground state.", "The crystal's relaxation began in space group R3c with 42 atoms in the primitive cell, and ended within 0.03 Å of the higher symmetry of space group R-3c."]}, "run_times": {"this_property": ["HSE06 single point (42 atoms, 2×2×2 k-mesh): 18 s on 16 vCPUs (AMD EPYC).", "r²SCAN single point with independent-particle optics, 2 runs (42 atoms, 3×3×3 k-mesh): 60 s (1 k-point for the optics, 96 empty bands) and 20 min (139 empty bands, k·p interpolation between the k-points) on 4 vCPUs (AMD EPYC).", "Together these used 90 vCPU-minutes."]}}